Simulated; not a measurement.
{"formula": "TbCo3Ga2", "space_group": "P6/mmm", "property": "altermagnetism and spin splitting", "method": {"name": "r²SCAN", "program": "our DFT code", "known_error": "Its classing of a given order agreed with a second analysis for all 137 antiferromagnets in our tests, so it is as sure as the calculated order and structure."}, "notes": ["The class leaves out the moments of the 4f electrons that are held in the core, and so holds only while those have no order of their own.", "The remaining notes are on the crystal's structure and ground state.", "Tb is calculated as trivalent, with its 4f electrons held in the core, so their moment and levels are left out. Its PAW file is pslibrary's, regenerated with an added f projector that was set by agreement with VASP.", "r²SCAN puts the magnetic metals Cr, Fe and Co too low in energy beside many of their compounds, so one that has been made can seem unstable, most of all where that element is among its competing phases.", "r²SCAN can give a metal moments that are too large, or that the real one lacks, and can choose the wrong order."], "caution": "The crystal's structure or ground state is in some doubt; see the notes after the results.", "values": {"is_altermagnet_without_4f_moments": false, "largest_spin_moment_within_a_sphere_without_4f_moments_μB": 1.85}, "structure": {"cell": {"a": 8.773, "c": 3.991}, "sites": [["Tb", "1a", 0, 0, 0], ["Tb", "2d", "1/3", "2/3", 0.5], ["Co", "3f", 0.5, 0, 0], ["Co", "6l", 0.1852, 0.3704, 0], ["Ga", "6k", 0.3074, 0, 0.5]], "relaxed_in": "r²SCAN", "starting_structure": "a calculated one from the Materials Project"}, "ground_state": {"method": "r²SCAN", "program": "our DFT code", "energy_above_hull_meV_per_atom": 72, "magnetic_order_without_4f_moments": "antiferromagnetic"}, "notes_on_the_results": {"notes": ["In the calculated order, spins are parallel out to 3.90 Å, and opposed in all of the Co1–Co1 pairs at 3.99 Å and in all of the Co2–Co2 pairs at 3.99 Å. An element's sites are numbered as they come in the structure. The real crystal's pattern can be another.", "It isn't an altermagnet, since a translation takes one spin's atoms to the other's, which makes the two spins' bands the same at every k-point. None of the orders that were searched is one.", "The remaining notes are on the crystal's structure and ground state.", "Another structure of this formula, one from the Materials Project in space group P6/mmm too but with its atoms arranged differently, lies 19 meV per atom below the crystal."]}}